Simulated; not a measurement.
{"formula": "HfNiRhZn", "space_group": "F-43m", "property": "orbital make-up of the electronic states", "method": {"name": "r²SCAN, with Löwdin's projections of the states", "program": "our DFT code", "known_error": "In our tests on 61 crystals, our DFT code and VASP agreed within 0.05 eV on a centre and 1 point on a share nine times in ten, but another choice of orbitals often changes a share by 10 to 60% of itself, and typically moves a centre by 0.1 eV, or by 0.3 for an early metal's d and 0.7 for a metal's p."}, "notes": ["Our DFT code projects the states on free atoms' orbitals, made orthogonal by Löwdin's method, and our own script averages over energy, so counts and shares are approximate.", "A shell's centre is the mean energy of the middle 80% of its filled states, over all its element's atoms, and its marks are the means around their 10% and 90% points. Its count includes its share of the bonds, so a formally empty shell has one too.", "In our tests against measurement (in arXiv:1505.05245 and arXiv:2007.11150), r²SCAN put the d states of Zn and Cd 1.6 to 3.2 eV too high.", "Energies are from the Fermi level, and states are counted down to −12 eV, or −17 for Hf 5d and Zn 3d. A shell may have gaps between its marks, so its centre is a mean and needn't be a level. Weight in a distant band can pull a mark far out, and the centre too.", "Densities of states are of both spins, and are converged to about 5%, except beside narrow peaks and in dips. Those at the Fermi level are averaged over about 0.1 eV, so beside a steep edge they take in its tail.", "The rest of the states lies in shells that aren't named, such as most elements' outer s, or in no orbital, as between the atoms. Most metals' empty p shells aren't projected on, so their neighbours' counts and shares take in part of that weight.", "These states are calculated without spin–orbit coupling, which would split Hf 5d."], "structure": {"cell": {"a": 6.143}, "sites": [["Hf", "4a", 0, 0, 0], ["Ni", "4c", 0.25, 0.25, 0.25], ["Rh", "4d", 0.75, 0.75, 0.75], ["Zn", "4b", 0.5, 0.5, 0.5]], "relaxed_in": "r²SCAN", "starting_structure": "a calculated one from the Open Quantum Materials Database"}, "values": {"filled_shells": {"Hf 5d": {"electrons_per_atom": 3.2, "centre_eV": -3.11, "lower_mark_eV": -5.9, "upper_mark_eV": -0.7}, "Ni 3d": {"electrons_per_atom": 8.9, "centre_eV": -2.18, "lower_mark_eV": -3.4, "upper_mark_eV": -1.3}, "Rh 4d": {"electrons_per_atom": 8.4, "centre_eV": -3.08, "lower_mark_eV": -4.9, "upper_mark_eV": -1.6}, "Zn 3d": {"electrons_per_atom": 9.9, "centre_eV": -7.3, "lower_mark_eV": -7.4, "upper_mark_eV": -6.9}}, "states_at_the_fermi_level_per_eV_per_atom": 0.65, "mean_states_per_eV_per_atom_in_ranges_from_the_fermi_level": {"−1.5 to 0 eV": 0.51, "−0.3 to 0 eV": 0.79, "0 to 0.3 eV": 0.64, "0 to 1.5 eV": 0.54}, "shares_at_the_fermi_level_percent": {"Ni 3d": 28, "Hf 5d": 25, "Rh 4d": 20, "the rest": 27}, "states_at_the_fermi_level_per_eV_per_atom_of_its_element": {"Hf 5d": 0.65, "Ni 3d": 0.73, "Rh 4d": 0.52, "Zn 3d": 0.011}}, "ground_state": {"method": "r²SCAN", "program": "our DFT code", "energy_above_hull_meV_per_atom": 71, "magnetic_order": "none"}, "notes_on_the_results": {"notes": ["Within 1.5 eV of the Fermi level the density of states, per eV and atom and averaged over about 0.1 eV, is highest (1.29) at the lower end of that range. Within 1.5 eV of the Fermi level it is lowest (0.13) at −0.50 eV."]}, "run_times": {"this_property": ["Our DFT code, r²SCAN single point with density of states (4 atoms, 10×10×10 k-mesh, 19×19×19 k-mesh for the density of states): 26 s on 4 vCPUs (Intel Xeon)."]}}